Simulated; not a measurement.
{"formula": "RbHgTe", "space_group": "Imm2", "property": "band gap", "method": {"name": "HSE06, without phonons or spin–orbit coupling, but for the values that name the coupling", "program": "dft", "known_error": "In our tests HSE06 closed several narrow gaps, of up to 0.3 eV, and an optical one of 0.75 eV. A zero can also be false where the real crystal has a lower symmetry."}, "notes": ["The calculation keeps the crystal's symmetry, so it could miss a gap that needs orbitals or charges to order, or atoms to pair."], "caution": "The crystal's structure or ground state is in some doubt; see the notes after the results.", "structure": {"cell": {"a": 4.841, "b": 10.025, "c": 8.605}, "sites": [["Rb", "2a", 0, 0, 0], ["Rb", "2b", 0, 0.5, 0.12], ["Hg", "4d", 0, 0.1397, 0.3709], ["Te", "4d", 0, 0.2636, 0.6939]], "relaxed_in": "r²SCAN+rVV10", "starting_structure": "a calculated one from the Alexandria database"}, "values": {"band_gap_eV": 0.0, "band_gap_with_spin_orbit_eV": 0.0}, "ground_state": {"method": "r²SCAN+rVV10", "program": "dft", "energy_above_hull_meV_per_atom": 43, "band_gap_eV": 0.0, "band_gap_with_spin_orbit_eV": 0.0, "magnetic_order": "none"}, "notes_on_the_results": {"notes": ["The valence and conduction bands overlap, by at least 0.17 eV.", "When HSE06 is made self-consistent with spin–orbit coupling, any gap is still under 0.05 eV.", "The remaining notes are on the crystal's structure and ground state.", "The crystal's relaxation began in space group Cm with 6 atoms in the primitive cell, and ended within 0.03 Å of the higher symmetry of space group Imm2.", "The ground state's bands, in r²SCAN+rVV10, touch or overlap only slightly, and that functional can close a real gap."]}, "run_times": {"this_property": ["HSE06 single point with band energies (6 atoms, 72 k-points, bands at 5 k-points): 43 s on 16 vCPUs (Intel Xeon).", "HSE06+SOC single point with band energies (6 atoms, 72 k-points, bands at 2 k-points): 4.9 min on 16 vCPUs (Intel Xeon).", "Together these used 90 vCPU-minutes."]}}